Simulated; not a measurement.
{"formula": "NbFePt6", "space_group": "P4/mmm", "property": "orbital make-up of the electronic states", "method": {"name": "r²SCAN, with Löwdin's projections of the states", "program": "our DFT code", "known_error": "In our tests on 61 crystals, our DFT code and VASP agreed within 0.05 eV on a centre and 1 point on a share nine times in ten, but another choice of orbitals often changes a share by 10 to 60% of itself, and typically moves a centre by 0.1 eV, or by 0.3 for an early metal's d and 0.7 for a metal's p."}, "notes": ["Our DFT code projects the states on free atoms' orbitals, made orthogonal by Löwdin's method, and our own script averages over energy, so counts and shares are approximate.", "A shell's centre is the mean energy of the middle 80% of its filled states, over all its element's atoms, and its marks are the means around their 10% and 90% points. Its count includes its share of the bonds, so a formally empty shell has one too.", "Energies are from the Fermi level, and states are counted down to −12 eV, or −17 for Nb 4d. A shell may have gaps between its marks, so its centre is a mean and needn't be a level. Weight in a distant band can pull a mark far out, and the centre too.", "Densities of states are of both spins, and are converged to about 5%, except beside narrow peaks and in dips. Those at the Fermi level are averaged over about 0.1 eV, so beside a steep edge they take in its tail.", "The rest of the states lies in shells that aren't named, such as most elements' outer s, or in no orbital, as between the atoms. Most metals' empty p shells aren't projected on, so their neighbours' counts and shares take in part of that weight.", "These states are calculated without spin–orbit coupling, which would split Pt 5d.", "The remaining notes are on the crystal's structure and ground state.", "r²SCAN can give a metal moments that are too large, or that the real one lacks, and can choose the wrong order."], "caution": "The crystal's structure or ground state is in some doubt; see the notes after the results.", "structure": {"cell": {"a": 3.94, "c": 7.822}, "sites": [["Nb", "1a", 0, 0, 0], ["Fe", "1b", 0, 0, 0.5], ["Pt", "1c", 0.5, 0.5, 0], ["Pt", "1d", 0.5, 0.5, 0.5], ["Pt", "4i", 0, 0.5, 0.2498]], "relaxed_in": "r²SCAN", "starting_structure": "a calculated one from the Alexandria database"}, "values": {"filled_shells": {"Nb 4d": {"electrons_per_atom": 4.1, "centre_eV": -4.12, "lower_mark_eV": -6.9, "upper_mark_eV": -1.2}, "Fe 3d": {"electrons_per_atom": 6.4, "centre_eV": -4.25, "lower_mark_eV": -6.2, "upper_mark_eV": -1.4}, "Pt 5d": {"electrons_per_atom": 9.0, "centre_eV": -3.94, "lower_mark_eV": -6.5, "upper_mark_eV": -1.3}}, "states_at_the_fermi_level_per_eV_per_atom": 0.49, "mean_states_per_eV_per_atom_in_ranges_from_the_fermi_level": {"−1.5 to 0 eV": 0.66, "−0.3 to 0 eV": 0.45, "0 to 0.3 eV": 0.66, "0 to 1.5 eV": 0.98}, "shares_at_the_fermi_level_percent": {"Pt 5d": 54, "Fe 3d": 30, "Nb 4d": 11, "the rest": 5}, "states_at_the_fermi_level_per_eV_per_atom_of_its_element": {"Nb 4d": 0.43, "Fe 3d": 1.19, "Pt 5d": 0.35}}, "ground_state": {"method": "r²SCAN", "program": "our DFT code", "energy_above_hull_meV_per_atom": 0, "magnetic_order": "antiferromagnetic"}, "notes_on_the_results": {"notes": ["Within 1.5 eV of the Fermi level the density of states, per eV and atom and averaged over about 0.1 eV, is highest (1.18) at +0.60 eV. Within 1.5 eV of the Fermi level it is lowest (0.44) at −0.10 eV.", "The remaining notes are on the crystal's structure and ground state.", "In its magnetic order, a distortion strains the crystal by up to 0.2%, which is averaged out in the structure that is given."]}, "run_times": {"this_property": ["Our DFT code, r²SCAN single point with density of states (16 atoms, 225 k-points, 1,377-point k-mesh for the density of states, spin-polarised): 95 s on 16 vCPUs (AMD EPYC)."]}}